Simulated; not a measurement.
{"material": "amorphous SiO₂/largely crystalline HfO₂ with an oxide layer of 75% Sc and 25% Nb", "family": "dipole layers between amorphous silica and largely crystalline hafnia", "design": {"dopant": "Sc", "codopant": "Nb", "share": 25}, "added_cations_1e14_per_cm2": {"Nb": 1.81, "Sc": 5.44}, "method": "Learned potentials made this structure. NEP89 quenched the two films, and PET-MAD relaxed them, and then, with every mass set to 25 u, melted the middle of the stack at 5000 K, held it at 3200 K for 4.5 ps, cooled it to 1400 K in 9 ps and then to 100 K, and relaxed it. r²SCAN at 500 eV (PAW, Γ point, dipole correction) then relaxed it for up to 12 steps, towards 0.12 eV/Å. Atoms tagged 0 stayed where the potentials put them, and those tagged 2 moved as one body. The undoped stacks' and crystalline oxides' values were calculated beforehand in the DFT code, with the same PAW files. A threshold shift is the vacuum step of a blank, which is the same stack with a layer of HfO₂, less this stack's.", "check_against_measurements": "This method missed its check: for six elements, differences between mean shifts were 0.32 V off, where 0.25 was allowed and predicting no change gives 0.44. That supports a large change's direction, and not its size. The other quantities are unchecked. No measured shift was compared for Nb. Measured with Sc alone, in other stacks: −0.05 V for a whole film of its oxide, with fixed charge taken out (Adachi et al., ECS Transactions 11(4), 157, 2007).", "limits": "There is no silicon channel, gate metal or fixed charge, and the layer was put at the interface by hand. The potentials have no explicit long-range electrostatics. PET-MAD's energies favour large dipoles more than r²SCAN's do, so it probably exaggerates differences between layers. The slab's free faces can set its gap. The melt's height is fixed by an assumed volume for each oxide, which the added thickness mostly repeats.", "note": "This is one small glass. Its step scatters from glass to glass by 0.6 to 1.2 V, depending on the layer, so only the mean of many is a prediction. A state's shares are as the DFT code divides it among the atoms, and another division would give other shares.", "zero_of_the_shifts": "The blank only adds HfO₂ to HfO₂, which should shift nothing, yet its vacuum step lies 0.26 ± 0.05 V from that of the stack with no layer, for an unknown cause. So the zero of these shifts is unsure by about that much, and those from the blank were mostly more negative than the measured ones. This layer's mean shift is negative from the blank and positive from the stack with no layer, so the calculation doesn't show which way it moves a threshold.", "threshold_shift_of_all_cells_V": {"mean": -0.209, "standard_error": 0.058, "cells": 128, "mean_from_the_stack_with_no_layer": 0.055}, "r2SCAN": {"vacuum_step_hafnia_less_silica_eV": -1.012, "slab_gap_eV": 3.515, "highest_filled_state_shares": {"O": 0.95, "Si": 0.0, "Hf": 0.03, "Nb": 0.0, "Sc": 0.01}, "lowest_empty_state_shares": {"O": 0.33, "Si": 0.02, "Hf": 0.01, "Nb": 0.62, "Sc": 0.02}, "threshold_shift_V": -0.606, "largest_force_left_eV_per_angstrom": 0.085, "dopants": {"Nb": {"effective_coordination_number": 5.22, "oxygen_bond_angstrom": 1.951, "share_of_its_oxygens_on_Si": 0.64, "share_of_its_oxygens_on_Hf": 0.18}, "Sc": {"effective_coordination_number": 4.99, "oxygen_bond_angstrom": 2.096, "share_of_its_oxygens_on_Si": 0.36, "share_of_its_oxygens_on_Hf": 0.6}}, "Si_O_Si_bridges": 41, "oxygens_on_one_Si": 14, "O_O_bonds": 0}, "structure_from_the_learned_potentials": {"cell_angstrom": [10.5, 10.5, 29.0], "elements": "O O O O O O Si Si O Si Si O Si Si O O O Si O O O O O Si O Si O O O O O O Si O O Si Si Si O Si O O O O Si O O O Si O O Si Si Si O Si O O O Si O Si O O O Si O O O Si O O O Hf O Hf O O Hf O O O O O Hf Hf O O O O O O Hf O Hf O O O O Hf O O O O O O Hf Hf Hf Hf O O Hf O O O Hf Hf O O O Hf O O O Hf Hf Hf O Hf O O O Hf Hf O O Hf O O O O O Hf O O O O Nb O Sc O O O O Sc Sc Sc O Sc O Sc Nb O O O", "tags": "0100101101011100000011111000011001011101100101010000111000100011111111112112211222121222121121121111222111121211222221222121222221211211121121111111111111111111111111", "positions_angstrom": [[6.141, 8.973, 7.416], [10.392, 3.698, 11.996], [9.391, 1.949, 9.176], [10.166, 5.298, 6.37], [0.909, 7.879, 10.08], [6.963, 2.756, 8.529], [8.342, 3.21, 9.305], [2.404, 8.188, 16.163], [1.742, 6.793, 5.598], [4.911, 8.502, 10.241], [8.683, 5.002, 6.976], [8.973, 0.331, 11.281], [8.84, 3.568, 12.309], [6.022, 9.372, 12.646], [5.403, 3.307, 6.571], [3.148, 7.397, 7.775], [1.824, 9.548, 8.099], [3.17, 6.574, 6.37], [3.683, 3.306, 8.549], [4.172, 9.455, 9.166], [4.7, 8.961, 11.793], [8.75, 2.174, 13.157], [9.011, 7.135, 10.785], [3.637, 3.29, 10.225], [4.328, 7.0, 10.187], [0.199, 6.823, 6.12], [8.494, 9.266, 6.692], [4.538, 7.1, 5.642], [6.724, 8.22, 5.121], [4.241, 1.987, 11.05], [2.133, 3.686, 10.692], [7.877, 6.436, 6.755], [0.592, 8.653, 8.686], [0.929, 5.944, 11.707], [10.077, 9.801, 9.17], [9.042, 0.412, 9.653], [0.072, 7.256, 11.326], [9.179, 0.66, 12.856], [7.638, 0.006, 8.93], [7.433, 7.423, 10.984], [6.213, 0.418, 12.184], [3.407, 5.007, 6.622], [8.854, 4.558, 8.55], [2.162, 4.096, 13.313], [5.357, 8.448, 6.059], [7.194, 8.246, 12.39], [4.016, 9.436, 6.401], [6.174, 2.935, 12.747], [8.147, 7.855, 5.91], [7.968, 3.675, 6.291], [6.979, 1.038, 6.583], [7.304, 10.127, 7.404], [5.2, 1.704, 12.37], [5.276, 5.701, 10.044], [8.423, 10.279, 14.003], [4.506, 4.257, 7.538], [0.11, 7.644, 7.522], [5.345, 5.358, 8.451], [6.538, 8.378, 9.99], [3.329, 9.028, 7.85], [9.567, 7.525, 5.142], [6.842, 2.643, 6.919], [8.091, 3.5, 10.871], [0.188, 0.217, 13.389], [10.376, 8.124, 12.704], [7.018, 8.641, 15.315], [4.606, 4.461, 10.78], [1.256, 8.327, 15.028], [6.692, 5.989, 10.798], [1.352, 4.381, 11.963], [8.592, 8.071, 15.05], [4.348, 1.481, 13.751], [10.315, 3.642, 23.877], [3.39, 9.405, 18.554], [6.894, 7.846, 19.942], [10.313, 10.333, 22.352], [5.064, 9.215, 22.064], [3.194, 7.846, 19.853], [5.056, 6.774, 19.757], [5.063, 6.493, 21.865], [5.064, 3.963, 22.055], [6.811, 3.644, 23.875], [6.836, 2.646, 20.002], [8.563, 9.218, 22.059], [5.039, 1.558, 19.723], [6.813, 5.082, 22.345], [10.316, 6.449, 23.817], [10.311, 1.2, 23.829], [5.019, 0.274, 18.101], [1.562, 9.213, 22.06], [10.291, 5.471, 20.315], [3.346, 5.333, 20.13], [1.562, 7.741, 23.449], [3.228, 2.608, 19.904], [3.236, 4.065, 18.356], [8.564, 3.968, 22.063], [9.943, 5.134, 16.175], [1.672, 8.14, 17.676], [8.539, 5.332, 18.295], [6.812, 9.326, 18.516], [5.071, 1.242, 21.868], [8.563, 6.495, 21.862], [3.31, 8.889, 23.879], [6.774, 0.089, 20.138], [1.529, 0.138, 18.29], [1.616, 2.698, 17.91], [6.774, 4.08, 18.486], [1.563, 2.494, 23.454], [8.659, 6.708, 19.77], [5.063, 7.742, 23.452], [6.768, 5.33, 20.176], [10.194, 2.284, 16.248], [10.316, 5.08, 22.346], [3.314, 6.446, 23.821], [1.568, 6.49, 21.863], [10.312, 8.89, 23.876], [3.313, 10.327, 22.351], [10.272, 9.382, 18.352], [6.813, 6.45, 23.82], [6.814, 8.891, 23.878], [8.564, 1.248, 21.868], [1.468, 1.581, 19.77], [1.565, 3.961, 22.059], [8.309, 2.728, 17.908], [3.315, 3.64, 23.876], [3.314, 5.079, 22.346], [8.562, 7.745, 23.447], [5.065, 2.496, 23.45], [3.316, 1.198, 23.82], [8.567, 1.573, 19.762], [1.559, 1.241, 21.871], [5.08, 8.261, 18.279], [5.845, 9.276, 14.274], [6.814, 10.333, 22.353], [10.266, 3.874, 17.632], [10.28, 0.096, 20.156], [5.074, 2.972, 18.219], [8.564, 2.495, 23.454], [3.372, 0.095, 20.195], [1.428, 5.178, 18.285], [6.818, 1.2, 23.828], [5.104, 5.514, 18.157], [10.258, 2.682, 19.676], [1.515, 6.548, 19.727], [8.591, 0.175, 18.247], [3.433, 7.045, 15.866], [8.583, 8.046, 17.995], [6.972, 9.845, 16.418], [6.763, 3.647, 14.462], [5.108, 4.531, 14.446], [4.922, 5.818, 16.106], [6.978, 4.656, 16.237], [8.161, 4.563, 13.422], [6.754, 2.005, 15.418], [3.435, 4.357, 16.378], [4.706, 0.57, 15.663], [8.509, 1.134, 16.358], [1.345, 1.167, 16.488], [6.469, 7.232, 15.879], [3.379, 3.376, 14.639], [3.232, 9.628, 16.343], [8.404, 6.245, 16.423], [10.162, 9.088, 14.344], [10.439, 7.905, 19.714], [10.237, 10.103, 16.243], [3.124, 1.715, 15.847]]}, "structure_after_r2SCAN": {"cell_angstrom": [10.5, 10.5, 29.0], "elements": "O O O O O O Si Si O Si Si O Si Si O O O Si O O O O O Si O Si O O O O O O Si O O Si Si Si O Si O O O O Si O O O Si O O Si Si Si O Si O O O Si O Si O O O Si O O O Si O O O Hf O Hf O O Hf O O O O O Hf Hf O O O O O O Hf O Hf O O O O Hf O O O O O O Hf Hf Hf Hf O O Hf O O O Hf Hf O O O Hf O O O Hf Hf Hf O Hf O O O Hf Hf O O Hf O O O O O Hf O O O O Nb O Sc O O O O Sc Sc Sc O Sc O Sc Nb O O O", "tags": "0100101101011100000011111000011001011101100101010000111000100011111111112112211222121222121121121111222111121211222221222121222221211211121121111111111111111111111111", "positions_angstrom": [[6.141, 8.973, 7.416], [10.336, 3.579, 11.945], [9.391, 1.949, 9.176], [10.166, 5.298, 6.37], [0.915, 7.85, 10.046], [6.963, 2.756, 8.529], [8.342, 3.206, 9.291], [2.28, 8.063, 15.917], [1.742, 6.793, 5.598], [4.87, 8.426, 10.185], [8.683, 5.002, 6.976], [8.942, 0.368, 11.258], [8.784, 3.563, 12.271], [5.997, 9.328, 12.504], [5.403, 3.307, 6.571], [3.148, 7.397, 7.775], [1.824, 9.548, 8.099], [3.17, 6.574, 6.37], [3.683, 3.306, 8.549], [4.172, 9.455, 9.166], [4.658, 8.876, 11.726], [8.661, 2.188, 13.158], [8.96, 7.062, 10.606], [3.57, 3.25, 10.19], [4.248, 6.944, 10.153], [0.199, 6.823, 6.12], [8.494, 9.266, 6.692], [4.538, 7.1, 5.642], [6.724, 8.22, 5.121], [4.175, 1.91, 10.918], [2.041, 3.61, 10.587], [7.877, 6.436, 6.755], [0.592, 8.653, 8.686], [0.799, 5.855, 11.577], [10.077, 9.801, 9.17], [9.042, 0.416, 9.641], [-0.004, 7.194, 11.208], [9.129, 0.686, 12.827], [7.638, 0.006, 8.93], [7.398, 7.357, 10.886], [6.183, 0.348, 11.99], [3.407, 5.007, 6.622], [8.854, 4.558, 8.55], [2.103, 4.076, 13.174], [5.357, 8.448, 6.059], [7.202, 8.239, 12.259], [4.016, 9.436, 6.401], [6.128, 2.84, 12.549], [8.147, 7.855, 5.91], [7.968, 3.675, 6.291], [6.979, 1.038, 6.583], [7.304, 10.127, 7.404], [5.149, 1.61, 12.211], [5.209, 5.652, 10.053], [8.331, 10.299, 13.933], [4.506, 4.257, 7.538], [0.11, 7.644, 7.522], [5.345, 5.358, 8.451], [6.483, 8.276, 9.884], [3.329, 9.028, 7.85], [9.567, 7.525, 5.142], [6.842, 2.643, 6.919], [8.047, 3.504, 10.836], [0.121, 0.194, 13.343], [10.247, 8.095, 12.536], [6.891, 8.537, 15.139], [4.504, 4.43, 10.786], [1.109, 8.171, 14.807], [6.618, 5.937, 10.816], [1.265, 4.316, 11.848], [8.461, 8.006, 14.846], [4.294, 1.372, 13.571], [10.139, 3.591, 23.584], [3.224, 9.313, 18.293], [6.736, 7.77, 19.692], [10.137, 10.281, 22.058], [4.888, 9.163, 21.771], [3.035, 7.776, 19.601], [4.893, 6.699, 19.474], [4.887, 6.441, 21.572], [4.888, 3.911, 21.762], [6.636, 3.592, 23.581], [6.67, 2.581, 19.726], [8.387, 9.166, 21.765], [4.875, 1.489, 19.435], [6.637, 5.03, 22.052], [10.14, 6.397, 23.523], [10.135, 1.148, 23.535], [4.838, 0.202, 17.801], [1.387, 9.161, 21.766], [10.126, 5.393, 20.015], [3.18, 5.265, 19.836], [1.387, 7.689, 23.155], [3.066, 2.543, 19.633], [3.074, 3.982, 18.09], [8.388, 3.916, 21.769], [9.807, 5.002, 15.888], [1.564, 7.999, 17.432], [8.399, 5.236, 18.009], [6.662, 9.232, 18.286], [4.895, 1.19, 21.574], [8.388, 6.443, 21.569], [3.134, 8.837, 23.586], [6.591, 0.033, 19.858], [1.372, 0.035, 18.028], [1.472, 2.598, 17.625], [6.609, 4.002, 18.212], [1.388, 2.442, 23.16], [8.502, 6.621, 19.481], [4.887, 7.69, 23.158], [6.606, 5.264, 19.883], [10.037, 2.139, 16.004], [10.14, 5.028, 22.052], [3.138, 6.394, 23.527], [1.392, 6.438, 21.569], [10.136, 8.838, 23.582], [3.137, 10.275, 22.057], [10.108, 9.307, 18.118], [6.637, 6.398, 23.526], [6.638, 8.839, 23.584], [8.389, 1.196, 21.574], [1.317, 1.503, 19.484], [1.389, 3.909, 21.765], [8.145, 2.641, 17.632], [3.139, 3.588, 23.582], [3.138, 5.027, 22.052], [8.387, 7.693, 23.154], [4.889, 2.444, 23.156], [3.14, 1.146, 23.527], [8.402, 1.514, 19.477], [1.384, 1.189, 21.577], [4.926, 8.188, 18.025], [5.76, 9.215, 14.108], [6.638, 10.281, 22.059], [10.116, 3.759, 17.361], [10.117, 0.033, 19.882], [4.915, 2.888, 17.938], [8.388, 2.443, 23.161], [3.205, 0.036, 19.907], [1.264, 5.079, 18.003], [6.642, 1.149, 23.534], [4.942, 5.435, 17.882], [10.103, 2.604, 19.387], [1.357, 6.47, 19.43], [8.437, 0.09, 17.994], [3.328, 6.957, 15.564], [8.42, 7.96, 17.747], [6.83, 9.743, 16.223], [6.658, 3.539, 14.276], [5.001, 4.404, 14.207], [4.78, 5.707, 15.834], [6.824, 4.558, 16.015], [8.065, 4.569, 13.333], [6.593, 1.904, 15.234], [3.302, 4.272, 16.122], [4.587, 0.447, 15.505], [8.342, 1.022, 16.103], [1.208, 1.047, 16.221], [6.344, 7.123, 15.657], [3.294, 3.238, 14.44], [3.073, 9.516, 16.084], [8.277, 6.12, 16.144], [10.047, 9.017, 14.201], [10.287, 7.822, 19.446], [10.124, 9.956, 16.048], [3.006, 1.595, 15.641]]}, "run_times": ["melt and quench of 2 cells with the learned potential PET-MAD, 64 runs (166 atoms): 2,977 to 4,756 s each on 4 vCPUs (AMD EPYC, Intel Xeon).", "r²SCAN relaxation, 128 runs (166 atoms): 106 to 1,069 s each on 16 vCPUs (AMD EPYC, Intel Xeon).", "HSE06 single point, 4 runs (166 atoms): 467 to 502 s each on 16 vCPUs (AMD EPYC)."]}